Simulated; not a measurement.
{"subject": "A step of wet etching: the Si–N bond of Si(NH₂)₂F–NHSiH₃, attacked in water by HF₂⁻, with 2 further water molecules", "context": "The cluster is a free molecule that stands for one site of silicon nitride, with no lattice to hold it. The etchant is met in buffered and dilute HF. Clusters and etchants are crossed systematically, so this needn't be a workable etch, and one step's rate isn't a film's etch rate.", "cluster_smiles": "N[Si:1](N)(F)[NH:2][SiH3]", "etchant_smiles": "[F-:3].F", "numbered_atoms": "1 is the centre, 2 leaves it, and 3 or an atom like it attacks. Protons on N, O, S and halogens are free to move, so the names are of the starting forms.", "total_charge": -1, "method": {"search": "A learned potential (OrbMol-v2), with a correction for the solvent that we fitted to DFT, searched at random for the complexes, intermediates and saddles, with protons passing directly or by way of the other molecules. It kept only paths on which the named etchant breaks the named bond, though a water may bind the centre too, and which leave the cluster's other bonds whole. So an attack by another of the molecules, on another bond or on a capping group may be faster. Most of that search ran on a quicker network that we taught to copy the potential, which then refined the lowest. All structures are closed shells, so no path by way of radicals, or of the solid's own electrons and holes, was searched.", "structures_and_vibrations": "B3LYP-D4 in PySCF, in a C-PCM continuum of water with SMD's radii (but at least 2 Å for metals), then converged the lowest candidates, followed each saddle downhill to both its ends by relaxations in short steps, and gave the vibrations, by differences of its forces. Its basis is def2-SVP on H to F, and def2-TZVP on heavier atoms without the main groups' f functions, with diffuse functions on N, chalcogens and halogens. Every structure, vibration and energy here is from DFT or beyond. ", "energies": "Final energies are single points by PySCF, in the def2-TZVPD basis with density fitting, in SMD's continuum of water at 25 °C, with SMD18's radii for Br and I and at least 2 Å for each metal. Elements past Kr have def2's scalar-relativistic core potentials, and there is no other relativity, no spin–orbit coupling and no counterpoise correction. The second continuum is C-PCM, with 1.2 times the van der Waals radii (1.32 Å for H, and at least 2.4 Å for metals) and no surface tensions. The values in a vacuum are on the same structures. There most ions with two or more negative charges don't bind their last electrons, which only the basis holds in. CCSD(T) is a composite estimate of its basis limit in a vacuum, with ωB97M-V's solvation energy added: Hartree–Fock in quadruple zeta, MP2's correlation extrapolated from triple and quadruple zeta (both by PySCF), and Psi4's DLPNO-CCSD(T) less its local MP2 in triple zeta, with its normal cut-offs, but for a tight one on pairs and looser ones on triples. The bases are jun-cc-pV(n+d)Z for H, B to F and Al to Cl, cc-pwCVnZ for the d block, and aug-cc-pwCVnZ less its highest diffuse shell for the heavier p block, with core potentials from Cu on. The d block's outer cores and the heavier p block's d shells are correlated, and other cores are frozen. On 14 small reactions of ours, the local approximation was 0.014 eV (0.6% of their mean size) from canonical CCSD(T) on average, and at most 0.04 eV (3%), and bound every complex a little too weakly.", "charges_and_bond_orders": "Charges, Wiberg's bond orders (both in intrinsic atomic orbitals) and frontier levels are ωB97M-V's in SMD. Atoms are numbered by their lines in that point's own structure, and angles are in degrees.", "free_energies": "A free energy adds to each method's energy the zero-point and thermal terms of a rigid rotor and harmonic oscillator, with Grimme's free-rotor entropy for soft modes, at 1 mol/L. Each state is the lowest arrangement that was found for it, with no symmetry number or entropy of conformers, so values are for one bond. Changes of conformer and of hydrogen bonds, the moves of protons away from an intermediate's centre or within the reactants' and products' complexes, and a metal's uptake of water are all taken to be fast.", "barriers_and_rates": "The barrier is the largest rise in free energy along the path, from the separate reactants, their complex, or any intermediate that is reached before that rise's top. B3LYP-D4, with estimated thermal terms, judges which minima off the path are so reached. But where such a minimum seemed deep enough to raise the barrier, and its way in lay within about 30 kJ/mol of that top, ωB97M-V at 25 °C settles it for all methods. Every method's barrier is along the path that is lowest by ωB97M-V, which needn't be its own lowest. Rates are Eyring's, with no tunnelling or recrossing. The continuum is that of pure water at 25 °C at every temperature, which is a rough stand-in for a hot or concentrated bath, and its own entropy is counted in the energy. Bringing molecules together costs a gas's entropy here, so a barrier from the separate reactants probably grows too fast with temperature, by roughly 15 kJ/mol in 100 K, and these rates give no reliable activation energy."}, "known_errors": "These calculations missed their check against measurements, in every method. On 31 measured rates of molecules in water, ωB97M-V's barriers are 13 kJ/mol (17%) off on average, which is over a hundredfold in rate. It orders 49 of 53 clearly different pairs of molecules' rates rightly, but its differences are about as far off as the measured ones are large. Against 19 etch rates of Si, Ge and their compounds, each taken as one site's barrier, it's 27 kJ/mol (30%) off, and orders only 16 of 21 clear pairs rightly, so it doesn't predict selectivities. Its 22 activation energies are 30 kJ/mol (51%) too low on average. No molecule tested an oxidation, fluoride's attack on Si, or any bond of Si or Ge but Si–O, and nothing tested HfO₂, ZrO₂, a low-k film or any III–V compound but AlN. For Si–N bonds, ωB97M-V's barriers are 38 kJ/mol (40%) too low on average against six etch rates of silicon nitride, and they wrongly make it faster than silica in dilute HF. In our own tests, three new searches in place of the one, with an earlier and less thorough way of following them up, moved 102 barriers by 4 kJ/mol (6%) on average, 13 of them by over 10, and by at most 26. Converging and vibrating the structures again in a triple-zeta basis on every atom moved 21 smaller cases' barriers by 1.2 kJ/mol (1.4%) on average, and by at most 4. The forces leave out the grid's response. Adding it, on a finer grid, moved 34 structures' free energies by 0.3 kJ/mol on average (0.4% of a typical barrier), and by at most 3.", "separate_reactants": {"about": "The zero of every level is the cluster alone at 1 mol/L, and the etchant together with its waters at 1 mol/L, each in the continuum. The etchant's waters are arranged as in a further search, for forms with fewer hydrogen bonds, whose softer vibrations lower the free energy. ", "cluster": {"centre": "Si2", "centre's_charge": 1.85, "centre's_neighbours": [{"atoms": "Si2–N5", "group": "NH(Si), which leaves", "length_ang": 1.715, "bond_order": 0.76, "charge": -1.21, "hydrogen_bonds_accepted": 0}, {"atoms": "Si2–N1", "group": "NH₂", "length_ang": 1.704, "bond_order": 0.82, "charge": -1.06, "hydrogen_bonds_accepted": 0, "angle_from_the_leaving_atom": 121}, {"atoms": "Si2–N3", "group": "NH₂", "length_ang": 1.691, "bond_order": 0.86, "charge": -1.05, "hydrogen_bonds_accepted": 0, "angle_from_the_leaving_atom": 106}, {"atoms": "Si2–F4", "group": "F", "length_ang": 1.635, "bond_order": 0.59, "charge": -0.6, "hydrogen_bonds_accepted": 0, "angle_from_the_leaving_atom": 104}], "highest_filled_eV": -9.524, "lowest_empty_eV": 0.815}, "etchant_with_its_waters": {"molecules": "HF₂⁻ + 2 H₂O", "highest_filled_eV": -11.267, "imaginary_modes_counted_as_real_per_cm": ["16i", "4i"]}}, "mechanism": "associative: the centre takes a new group, and the bond breaks afterwards", "lowest_path_found": [{"point": "the reactants' complex", "molecules": "Si₂H₈N₃F + HF₂⁻ + 2 H₂O", "free_energy_at_25_C_kJ_per_mol": {"ωB97M-V": 31.7, "PBE0-D3(BJ)": 26.9, "r²SCAN-D4": 23.9, "LC-ωPBE-D3(BJ)": 34.5, "CCSD(T)": 35.3, "ωB97M-V in C-PCM": 36.1}, "energy_without_thermal_terms_by_ωB97M-V_kJ_per_mol": -38.2, "centre": "Si2", "centre's_charge": 1.86, "centre's_neighbours": [{"atoms": "Si2–N5", "group": "NH(Si), which leaves", "length_ang": 1.698, "bond_order": 0.81, "charge": -1.21, "hydrogen_bonds_accepted": 0}, {"atoms": "Si2–N1", "group": "NH₂", "length_ang": 1.711, "bond_order": 0.81, "charge": -1.03, "hydrogen_bonds_accepted": 1, "angle_from_the_leaving_atom": 114}, {"atoms": "Si2–N3", "group": "NH₂", "length_ang": 1.712, "bond_order": 0.81, "charge": -1.03, "hydrogen_bonds_accepted": 1, "angle_from_the_leaving_atom": 113}, {"atoms": "Si2–F4", "group": "F", "length_ang": 1.639, "bond_order": 0.59, "charge": -0.59, "hydrogen_bonds_accepted": 0, "angle_from_the_leaving_atom": 102}]}, {"point": "saddle 1", "what": "Between the two ends of its descents, Si2–F7 forms.", "unstable_mode_per_cm": "96i", "that_mode_mostly_changes": ["Si2–F7"], "free_energy_at_25_C_kJ_per_mol": {"ωB97M-V": 56.3, "PBE0-D3(BJ)": 56.2, "r²SCAN-D4": 50.3, "LC-ωPBE-D3(BJ)": 61.5, "CCSD(T)": 61.7, "ωB97M-V in C-PCM": 57.6}, "energy_without_thermal_terms_by_ωB97M-V_kJ_per_mol": -12.8, "centre": "Si2", "centre's_charge": 1.85, "centre's_neighbours": [{"atoms": "Si2–N5", "group": "NH(Si), which leaves", "length_ang": 1.717, "bond_order": 0.77, "charge": -1.2, "hydrogen_bonds_accepted": 0}, {"atoms": "Si2–N1", "group": "NH₂", "length_ang": 1.733, "bond_order": 0.76, "charge": -1.01, "hydrogen_bonds_accepted": 1, "angle_from_the_leaving_atom": 118}, {"atoms": "Si2–N3", "group": "NH₂", "length_ang": 1.725, "bond_order": 0.78, "charge": -1.02, "hydrogen_bonds_accepted": 1, "angle_from_the_leaving_atom": 120}, {"atoms": "Si2–F4", "group": "F", "length_ang": 1.649, "bond_order": 0.56, "charge": -0.61, "hydrogen_bonds_accepted": 0, "angle_from_the_leaving_atom": 99}, {"atoms": "Si2–F7", "group": "F", "length_ang": 2.49, "bond_order": 0.12, "charge": -0.67, "hydrogen_bonds_accepted": 1, "angle_from_the_leaving_atom": 80}]}, {"point": "intermediate 1", "what": "an adduct", "molecules": "Si₂H₈N₃F₂⁻ + HF + 2 H₂O", "free_energy_at_25_C_kJ_per_mol": {"ωB97M-V": 18.7, "PBE0-D3(BJ)": 18.6, "r²SCAN-D4": 7.0, "LC-ωPBE-D3(BJ)": 23.3, "CCSD(T)": 23.8, "ωB97M-V in C-PCM": 20.7}, "energy_without_thermal_terms_by_ωB97M-V_kJ_per_mol": -57.1, "centre": "Si2", "centre's_charge": 1.83, "centre's_neighbours": [{"atoms": "Si2–N5", "group": "NH(Si), which leaves", "length_ang": 1.747, "bond_order": 0.72, "charge": -1.19, "hydrogen_bonds_accepted": 0}, {"atoms": "Si2–N1", "group": "NH₂", "length_ang": 1.782, "bond_order": 0.66, "charge": -0.98, "hydrogen_bonds_accepted": 1, "angle_from_the_leaving_atom": 116}, {"atoms": "Si2–N3", "group": "NH₂", "length_ang": 1.729, "bond_order": 0.8, "charge": -1.05, "hydrogen_bonds_accepted": 0, "angle_from_the_leaving_atom": 124}, {"atoms": "Si2–F4", "group": "F", "length_ang": 1.747, "bond_order": 0.44, "charge": -0.66, "hydrogen_bonds_accepted": 0, "angle_from_the_leaving_atom": 90}, {"atoms": "Si2–F7", "group": "F", "length_ang": 1.767, "bond_order": 0.43, "charge": -0.64, "hydrogen_bonds_accepted": 1, "angle_from_the_leaving_atom": 91}]}, {"point": "saddle 2", "what": "Between the two ends of its descents, H11 moves from O9 to N1 and H15 moves from F7 to O9.", "unstable_mode_per_cm": "380i", "that_mode_mostly_changes": ["N1–H11", "O9–H15", "F7–H15", "O9–H11"], "free_energy_at_25_C_kJ_per_mol": {"ωB97M-V": 20.2, "PBE0-D3(BJ)": 18.2, "r²SCAN-D4": 4.8, "LC-ωPBE-D3(BJ)": 23.1, "CCSD(T)": 25.7, "ωB97M-V in C-PCM": 20.4}, "energy_without_thermal_terms_by_ωB97M-V_kJ_per_mol": -49.6, "centre": "Si2", "centre's_charge": 1.83, "centre's_neighbours": [{"atoms": "Si2–N5", "group": "NH(Si), which leaves", "length_ang": 1.744, "bond_order": 0.73, "charge": -1.19, "hydrogen_bonds_accepted": 0}, {"atoms": "Si2–N1", "group": "NH₂", "length_ang": 1.793, "bond_order": 0.64, "charge": -0.95, "hydrogen_bonds_accepted": 1, "angle_from_the_leaving_atom": 118}, {"atoms": "Si2–N3", "group": "NH₂", "length_ang": 1.725, "bond_order": 0.8, "charge": -1.05, "hydrogen_bonds_accepted": 0, "angle_from_the_leaving_atom": 125}, {"atoms": "Si2–F4", "group": "F", "length_ang": 1.73, "bond_order": 0.47, "charge": -0.67, "hydrogen_bonds_accepted": 0, "angle_from_the_leaving_atom": 92}, {"atoms": "Si2–F8", "group": "F", "length_ang": 1.78, "bond_order": 0.41, "charge": -0.63, "hydrogen_bonds_accepted": 1, "angle_from_the_leaving_atom": 89}], "other_changing_bonds": [{"atoms": "N1–H11", "length_ang": 1.46, "bond_order": 0.3}, {"atoms": "F7–H15", "length_ang": 1.12, "bond_order": 0.43}, {"atoms": "O9–H11", "length_ang": 1.102, "bond_order": 0.55}, {"atoms": "O9–H15", "length_ang": 1.232, "bond_order": 0.41}]}, {"point": "intermediate 2", "what": "an adduct", "molecules": "Si₂H₉N₃F₂ + F⁻ + 2 H₂O", "free_energy_at_25_C_kJ_per_mol": {"ωB97M-V": -21.5, "PBE0-D3(BJ)": -18.1, "r²SCAN-D4": -29.3, "LC-ωPBE-D3(BJ)": -16.5, "CCSD(T)": -19.3, "ωB97M-V in C-PCM": -15.8}, "energy_without_thermal_terms_by_ωB97M-V_kJ_per_mol": -110.5, "centre": "Si2", "centre's_charge": 1.85, "centre's_neighbours": [{"atoms": "Si2–N5", "group": "NH(Si), which leaves", "length_ang": 1.725, "bond_order": 0.77, "charge": -1.2, "hydrogen_bonds_accepted": 0}, {"atoms": "Si2–N1", "group": "NH₃", "length_ang": 1.969, "bond_order": 0.44, "charge": -0.79, "hydrogen_bonds_accepted": 0, "angle_from_the_leaving_atom": 91}, {"atoms": "Si2–N3", "group": "NH₂", "length_ang": 1.732, "bond_order": 0.77, "charge": -1.03, "hydrogen_bonds_accepted": 1, "angle_from_the_leaving_atom": 125}, {"atoms": "Si2–F4", "group": "F", "length_ang": 1.715, "bond_order": 0.49, "charge": -0.64, "hydrogen_bonds_accepted": 0, "angle_from_the_leaving_atom": 91}, {"atoms": "Si2–F8", "group": "F", "length_ang": 1.657, "bond_order": 0.57, "charge": -0.61, "hydrogen_bonds_accepted": 0, "angle_from_the_leaving_atom": 117}]}, {"point": "saddle 3", "what": "Between the two ends of its descents, Si2–F7 forms.", "unstable_mode_per_cm": "162i", "that_mode_mostly_changes": ["Si2–F7"], "free_energy_at_25_C_kJ_per_mol": {"ωB97M-V": 36.3, "PBE0-D3(BJ)": 46.0, "r²SCAN-D4": 28.7, "LC-ωPBE-D3(BJ)": 45.3, "CCSD(T)": 41.7, "ωB97M-V in C-PCM": 44.8}, "energy_without_thermal_terms_by_ωB97M-V_kJ_per_mol": -48.2, "centre": "Si2", "centre's_charge": 1.86, "centre's_neighbours": [{"atoms": "Si2–N5", "group": "NH(Si), which leaves", "length_ang": 1.762, "bond_order": 0.67, "charge": -1.21, "hydrogen_bonds_accepted": 0}, {"atoms": "Si2–N1", "group": "NH₃", "length_ang": 1.938, "bond_order": 0.47, "charge": -0.75, "hydrogen_bonds_accepted": 0, "angle_from_the_leaving_atom": 95}, {"atoms": "Si2–N3", "group": "NH₂", "length_ang": 1.782, "bond_order": 0.7, "charge": -0.99, "hydrogen_bonds_accepted": 1, "angle_from_the_leaving_atom": 108}, {"atoms": "Si2–F4", "group": "F", "length_ang": 1.695, "bond_order": 0.5, "charge": -0.64, "hydrogen_bonds_accepted": 0, "angle_from_the_leaving_atom": 96}, {"atoms": "Si2–F7", "group": "F", "length_ang": 2.404, "bond_order": 0.17, "charge": -0.69, "hydrogen_bonds_accepted": 2, "angle_from_the_leaving_atom": 166}, {"atoms": "Si2–F8", "group": "F", "length_ang": 1.691, "bond_order": 0.52, "charge": -0.64, "hydrogen_bonds_accepted": 0, "angle_from_the_leaving_atom": 98}]}, {"point": "intermediate 3", "what": "an adduct", "molecules": "Si₂H₉N₃F₃⁻ + 2 H₂O", "free_energy_at_25_C_kJ_per_mol": {"ωB97M-V": -8.9, "PBE0-D3(BJ)": -0.5, "r²SCAN-D4": -18.6, "LC-ωPBE-D3(BJ)": -0.3, "CCSD(T)": -4.8, "ωB97M-V in C-PCM": -3.7}, "energy_without_thermal_terms_by_ωB97M-V_kJ_per_mol": -102.0, "centre": "Si2", "centre's_charge": 1.85, "centre's_neighbours": [{"atoms": "Si2–N5", "group": "NH(Si), which leaves", "length_ang": 1.832, "bond_order": 0.59, "charge": -1.17, "hydrogen_bonds_accepted": 1}, {"atoms": "Si2–N1", "group": "NH₃", "length_ang": 2.02, "bond_order": 0.4, "charge": -0.75, "hydrogen_bonds_accepted": 0, "angle_from_the_leaving_atom": 89}, {"atoms": "Si2–N3", "group": "NH₂", "length_ang": 1.82, "bond_order": 0.63, "charge": -0.97, "hydrogen_bonds_accepted": 1, "angle_from_the_leaving_atom": 96}, {"atoms": "Si2–F4", "group": "F", "length_ang": 1.742, "bond_order": 0.46, "charge": -0.66, "hydrogen_bonds_accepted": 0, "angle_from_the_leaving_atom": 91}, {"atoms": "Si2–F7", "group": "F", "length_ang": 1.733, "bond_order": 0.48, "charge": -0.66, "hydrogen_bonds_accepted": 0, "angle_from_the_leaving_atom": 174}, {"atoms": "Si2–F8", "group": "F", "length_ang": 1.723, "bond_order": 0.48, "charge": -0.67, "hydrogen_bonds_accepted": 0, "angle_from_the_leaving_atom": 91}]}, {"point": "saddle 4", "what": "Between the two ends of its descents, H11 moves from O9 to N5.", "unstable_mode_per_cm": "907i", "that_mode_mostly_changes": ["O9–H11", "N5–H11"], "free_energy_at_25_C_kJ_per_mol": {"ωB97M-V": 18.8, "PBE0-D3(BJ)": 20.9, "r²SCAN-D4": 1.5, "LC-ωPBE-D3(BJ)": 23.6, "CCSD(T)": 23.9, "ωB97M-V in C-PCM": 25.6}, "energy_without_thermal_terms_by_ωB97M-V_kJ_per_mol": -70.7, "note": "By ωB97M-V, with the thermal terms, it lies under a neighbouring minimum, and so is no barrier from that side.", "centre": "Si2", "centre's_charge": 1.86, "centre's_neighbours": [{"atoms": "Si2–N5", "group": "NH₂(Si), which leaves", "length_ang": 1.916, "bond_order": 0.5, "charge": -1.03, "hydrogen_bonds_accepted": 0}, {"atoms": "Si2–N1", "group": "NH₃", "length_ang": 1.972, "bond_order": 0.43, "charge": -0.77, "hydrogen_bonds_accepted": 0, "angle_from_the_leaving_atom": 91}, {"atoms": "Si2–N3", "group": "NH₂", "length_ang": 1.817, "bond_order": 0.64, "charge": -1.01, "hydrogen_bonds_accepted": 1, "angle_from_the_leaving_atom": 91}, {"atoms": "Si2–F4", "group": "F", "length_ang": 1.732, "bond_order": 0.47, "charge": -0.64, "hydrogen_bonds_accepted": 0, "angle_from_the_leaving_atom": 87}, {"atoms": "Si2–F7", "group": "F", "length_ang": 1.712, "bond_order": 0.5, "charge": -0.65, "hydrogen_bonds_accepted": 0, "angle_from_the_leaving_atom": 91}, {"atoms": "Si2–F8", "group": "F", "length_ang": 1.718, "bond_order": 0.5, "charge": -0.66, "hydrogen_bonds_accepted": 0, "angle_from_the_leaving_atom": 175}], "other_changing_bonds": [{"atoms": "N5–H11", "length_ang": 1.23, "bond_order": 0.5}, {"atoms": "O9–H11", "length_ang": 1.3, "bond_order": 0.36}]}, {"point": "intermediate 4", "what": "an adduct", "molecules": "Si₂H₁₀N₃F₃ + OH⁻ + H₂O", "free_energy_at_25_C_kJ_per_mol": {"ωB97M-V": 20.0, "PBE0-D3(BJ)": 25.2, "r²SCAN-D4": 8.1, "LC-ωPBE-D3(BJ)": 26.3, "CCSD(T)": 23.9, "ωB97M-V in C-PCM": 29.5}, "energy_without_thermal_terms_by_ωB97M-V_kJ_per_mol": -77.2, "centre": "Si2", "centre's_charge": 1.87, "centre's_neighbours": [{"atoms": "Si2–N5", "group": "NH₂(Si), which leaves", "length_ang": 1.97, "bond_order": 0.44, "charge": -0.96, "hydrogen_bonds_accepted": 0}, {"atoms": "Si2–N1", "group": "NH₃", "length_ang": 1.949, "bond_order": 0.45, "charge": -0.78, "hydrogen_bonds_accepted": 0, "angle_from_the_leaving_atom": 90}, {"atoms": "Si2–N3", "group": "NH₂", "length_ang": 1.811, "bond_order": 0.65, "charge": -1.02, "hydrogen_bonds_accepted": 1, "angle_from_the_leaving_atom": 90}, {"atoms": "Si2–F4", "group": "F", "length_ang": 1.727, "bond_order": 0.48, "charge": -0.64, "hydrogen_bonds_accepted": 0, "angle_from_the_leaving_atom": 86}, {"atoms": "Si2–F7", "group": "F", "length_ang": 1.705, "bond_order": 0.51, "charge": -0.65, "hydrogen_bonds_accepted": 0, "angle_from_the_leaving_atom": 89}, {"atoms": "Si2–F8", "group": "F", "length_ang": 1.707, "bond_order": 0.51, "charge": -0.65, "hydrogen_bonds_accepted": 0, "angle_from_the_leaving_atom": 175}]}, {"point": "saddle 5", "what": "Between the two ends of its descents, H21 moves from N1 to O9.", "unstable_mode_per_cm": "1011i", "that_mode_mostly_changes": ["N1–H21", "O9–H21"], "free_energy_at_25_C_kJ_per_mol": {"ωB97M-V": 28.2, "PBE0-D3(BJ)": 32.3, "r²SCAN-D4": 12.7, "LC-ωPBE-D3(BJ)": 34.3, "CCSD(T)": 35.1, "ωB97M-V in C-PCM": 35.5}, "energy_without_thermal_terms_by_ωB97M-V_kJ_per_mol": -59.5, "centre": "Si2", "centre's_charge": 1.86, "centre's_neighbours": [{"atoms": "Si2–N5", "group": "NH₂(Si), which leaves", "length_ang": 2.027, "bond_order": 0.39, "charge": -0.93, "hydrogen_bonds_accepted": 0}, {"atoms": "Si2–N1", "group": "NH₂", "length_ang": 1.869, "bond_order": 0.55, "charge": -0.9, "hydrogen_bonds_accepted": 1, "angle_from_the_leaving_atom": 91}, {"atoms": "Si2–N3", "group": "NH₂", "length_ang": 1.82, "bond_order": 0.64, "charge": -1.01, "hydrogen_bonds_accepted": 1, "angle_from_the_leaving_atom": 89}, {"atoms": "Si2–F4", "group": "F", "length_ang": 1.735, "bond_order": 0.47, "charge": -0.64, "hydrogen_bonds_accepted": 0, "angle_from_the_leaving_atom": 85}, {"atoms": "Si2–F7", "group": "F", "length_ang": 1.723, "bond_order": 0.49, "charge": -0.66, "hydrogen_bonds_accepted": 0, "angle_from_the_leaving_atom": 85}, {"atoms": "Si2–F8", "group": "F", "length_ang": 1.713, "bond_order": 0.51, "charge": -0.66, "hydrogen_bonds_accepted": 0, "angle_from_the_leaving_atom": 174}], "other_changing_bonds": [{"atoms": "N1–H21", "length_ang": 1.31, "bond_order": 0.43}, {"atoms": "O9–H21", "length_ang": 1.208, "bond_order": 0.44}]}, {"point": "intermediate 5", "what": "an adduct", "molecules": "Si₂H₉N₃F₃⁻ + 2 H₂O", "free_energy_at_25_C_kJ_per_mol": {"ωB97M-V": 24.8, "PBE0-D3(BJ)": 33.6, "r²SCAN-D4": 16.9, "LC-ωPBE-D3(BJ)": 34.1, "CCSD(T)": 31.1, "ωB97M-V in C-PCM": 30.2}, "energy_without_thermal_terms_by_ωB97M-V_kJ_per_mol": -69.7, "centre": "Si2", "centre's_charge": 1.85, "centre's_neighbours": [{"atoms": "Si2–N5", "group": "NH₂(Si), which leaves", "length_ang": 2.049, "bond_order": 0.36, "charge": -0.93, "hydrogen_bonds_accepted": 0}, {"atoms": "Si2–N1", "group": "NH₂", "length_ang": 1.831, "bond_order": 0.61, "charge": -0.99, "hydrogen_bonds_accepted": 1, "angle_from_the_leaving_atom": 90}, {"atoms": "Si2–N3", "group": "NH₂", "length_ang": 1.826, "bond_order": 0.63, "charge": -1.01, "hydrogen_bonds_accepted": 1, "angle_from_the_leaving_atom": 89}, {"atoms": "Si2–F4", "group": "F", "length_ang": 1.741, "bond_order": 0.47, "charge": -0.64, "hydrogen_bonds_accepted": 0, "angle_from_the_leaving_atom": 85}, {"atoms": "Si2–F7", "group": "F", "length_ang": 1.737, "bond_order": 0.48, "charge": -0.66, "hydrogen_bonds_accepted": 0, "angle_from_the_leaving_atom": 84}, {"atoms": "Si2–F8", "group": "F", "length_ang": 1.722, "bond_order": 0.5, "charge": -0.66, "hydrogen_bonds_accepted": 0, "angle_from_the_leaving_atom": 172}]}, {"point": "saddle 6", "what": "Between the two ends of its descents, Si2–N5 breaks.", "unstable_mode_per_cm": "68i", "that_mode_mostly_changes": ["Si2–N5"], "free_energy_at_25_C_kJ_per_mol": {"ωB97M-V": 25.0, "PBE0-D3(BJ)": 35.7, "r²SCAN-D4": 18.5, "LC-ωPBE-D3(BJ)": 38.6, "CCSD(T)": 30.5, "ωB97M-V in C-PCM": 29.1}, "energy_without_thermal_terms_by_ωB97M-V_kJ_per_mol": -61.6, "centre": "Si2", "centre's_charge": 1.89, "centre's_neighbours": [{"atoms": "Si2–N5", "group": "NH₂(Si), which leaves", "length_ang": 2.637, "bond_order": 0.13, "charge": -0.99, "hydrogen_bonds_accepted": 0}, {"atoms": "Si2–N1", "group": "NH₂", "length_ang": 1.785, "bond_order": 0.69, "charge": -1.0, "hydrogen_bonds_accepted": 1, "angle_from_the_leaving_atom": 84}, {"atoms": "Si2–N3", "group": "NH₂", "length_ang": 1.781, "bond_order": 0.68, "charge": -1.0, "hydrogen_bonds_accepted": 1, "angle_from_the_leaving_atom": 173}, {"atoms": "Si2–F4", "group": "F", "length_ang": 1.709, "bond_order": 0.5, "charge": -0.66, "hydrogen_bonds_accepted": 0, "angle_from_the_leaving_atom": 80}, {"atoms": "Si2–F7", "group": "F", "length_ang": 1.696, "bond_order": 0.53, "charge": -0.64, "hydrogen_bonds_accepted": 0, "angle_from_the_leaving_atom": 77}, {"atoms": "Si2–F8", "group": "F", "length_ang": 1.717, "bond_order": 0.49, "charge": -0.65, "hydrogen_bonds_accepted": 0, "angle_from_the_leaving_atom": 82}]}, {"point": "the products' complex", "molecules": "SiH₆N₂OF₂ + SiH₅N + F⁻ + H₂O", "free_energy_at_25_C_kJ_per_mol": {"ωB97M-V": -39.0, "PBE0-D3(BJ)": -34.4, "r²SCAN-D4": -48.6, "LC-ωPBE-D3(BJ)": -32.8, "CCSD(T)": -36.3, "ωB97M-V in C-PCM": -37.8}, "energy_without_thermal_terms_by_ωB97M-V_kJ_per_mol": -126.0, "centre": "Si2", "centre's_charge": 1.89, "centre's_neighbours": [{"atoms": "Si2–N5", "group": "NH₂(Si), which leaves", "length_ang": 4.026, "bond_order": 0, "charge": -1.04, "hydrogen_bonds_accepted": 1}, {"atoms": "Si2–N1", "group": "NH₂", "length_ang": 1.713, "bond_order": 0.81, "charge": -1.05, "hydrogen_bonds_accepted": 0}, {"atoms": "Si2–N3", "group": "NH₃", "length_ang": 1.973, "bond_order": 0.43, "charge": -0.78, "hydrogen_bonds_accepted": 0}, {"atoms": "Si2–F4", "group": "F", "length_ang": 1.704, "bond_order": 0.5, "charge": -0.66, "hydrogen_bonds_accepted": 0}, {"atoms": "Si2–F8", "group": "F", "length_ang": 1.66, "bond_order": 0.56, "charge": -0.62, "hydrogen_bonds_accepted": 0}, {"atoms": "Si2–O9", "group": "OH", "length_ang": 1.653, "bond_order": 0.74, "charge": -0.96, "hydrogen_bonds_accepted": 0}]}], "another_path": {"mechanism": "associative: the centre takes a new group, and the bond breaks afterwards", "points": ["the reactants' complex", "saddle 1", "intermediate 1", {"point": "saddle 7", "what": "Between the two ends of its descents, H19 moves from F8 to O10 and H22 moves from O10 to N5.", "unstable_mode_per_cm": "1024i", "that_mode_mostly_changes": ["N5–H22", "O10–H22"], "free_energy_at_25_C_kJ_per_mol": {"ωB97M-V": 46.1, "PBE0-D3(BJ)": 40.9, "r²SCAN-D4": 27.7, "LC-ωPBE-D3(BJ)": 46.4, "CCSD(T)": 53.2, "ωB97M-V in C-PCM": 47.9}, "energy_without_thermal_terms_by_ωB97M-V_kJ_per_mol": -30.9, "centre": "Si2", "centre's_charge": 1.83, "centre's_neighbours": [{"atoms": "Si2–N5", "group": "NH(Si), which leaves", "length_ang": 1.828, "bond_order": 0.57, "charge": -1.08, "hydrogen_bonds_accepted": 1}, {"atoms": "Si2–N1", "group": "NH₂", "length_ang": 1.714, "bond_order": 0.83, "charge": -1.04, "hydrogen_bonds_accepted": 0, "angle_from_the_leaving_atom": 120}, {"atoms": "Si2–N3", "group": "NH₂", "length_ang": 1.752, "bond_order": 0.74, "charge": -1.02, "hydrogen_bonds_accepted": 1, "angle_from_the_leaving_atom": 111}, {"atoms": "Si2–F4", "group": "F", "length_ang": 1.747, "bond_order": 0.45, "charge": -0.64, "hydrogen_bonds_accepted": 1, "angle_from_the_leaving_atom": 89}, {"atoms": "Si2–F7", "group": "F", "length_ang": 1.735, "bond_order": 0.45, "charge": -0.66, "hydrogen_bonds_accepted": 0, "angle_from_the_leaving_atom": 88}], "other_changing_bonds": [{"atoms": "N5–H22", "length_ang": 1.334, "bond_order": 0.39}, {"atoms": "F8–H19", "length_ang": 1.333, "bond_order": 0.26}, {"atoms": "O10–H19", "length_ang": 1.072, "bond_order": 0.58}, {"atoms": "O10–H22", "length_ang": 1.194, "bond_order": 0.45}]}, {"point": "intermediate 6", "what": "an adduct", "molecules": "Si₂H₉N₃F₂ + F⁻ + 2 H₂O", "free_energy_at_25_C_kJ_per_mol": {"ωB97M-V": 15.6, "PBE0-D3(BJ)": 19.2, "r²SCAN-D4": 8.7, "LC-ωPBE-D3(BJ)": 19.6, "CCSD(T)": 19.1, "ωB97M-V in C-PCM": 24.5}, "energy_without_thermal_terms_by_ωB97M-V_kJ_per_mol": -74.7, "centre": "Si2", "centre's_charge": 1.84, "centre's_neighbours": [{"atoms": "Si2–N5", "group": "NH₂(Si), which leaves", "length_ang": 1.879, "bond_order": 0.5, "charge": -0.96, "hydrogen_bonds_accepted": 0}, {"atoms": "Si2–N1", "group": "NH₂", "length_ang": 1.712, "bond_order": 0.82, "charge": -1.03, "hydrogen_bonds_accepted": 0, "angle_from_the_leaving_atom": 113}, {"atoms": "Si2–N3", "group": "NH₂", "length_ang": 1.732, "bond_order": 0.79, "charge": -1.01, "hydrogen_bonds_accepted": 1, "angle_from_the_leaving_atom": 114}, {"atoms": "Si2–F4", "group": "F", "length_ang": 1.733, "bond_order": 0.45, "charge": -0.64, "hydrogen_bonds_accepted": 1, "angle_from_the_leaving_atom": 88}, {"atoms": "Si2–F7", "group": "F", "length_ang": 1.72, "bond_order": 0.47, "charge": -0.67, "hydrogen_bonds_accepted": 0, "angle_from_the_leaving_atom": 87}]}, {"point": "saddle 8", "what": "Between the two ends of its descents, Si2–N5 breaks.", "unstable_mode_per_cm": "145i", "that_mode_mostly_changes": ["Si2–N5"], "free_energy_at_25_C_kJ_per_mol": {"ωB97M-V": 18.7, "PBE0-D3(BJ)": 26.7, "r²SCAN-D4": 14.0, "LC-ωPBE-D3(BJ)": 29.5, "CCSD(T)": 23.6, "ωB97M-V in C-PCM": 26.4}, "energy_without_thermal_terms_by_ωB97M-V_kJ_per_mol": -53.7, "centre": "Si2", "centre's_charge": 1.93, "centre's_neighbours": [{"atoms": "Si2–N5", "group": "NH₂(Si), which leaves", "length_ang": 2.896, "bond_order": 0.08, "charge": -1.02, "hydrogen_bonds_accepted": 0}, {"atoms": "Si2–N1", "group": "NH₂", "length_ang": 1.675, "bond_order": 0.88, "charge": -1.07, "hydrogen_bonds_accepted": 0, "angle_from_the_leaving_atom": 79}, {"atoms": "Si2–N3", "group": "NH₂", "length_ang": 1.707, "bond_order": 0.8, "charge": -1.04, "hydrogen_bonds_accepted": 1, "angle_from_the_leaving_atom": 76}, {"atoms": "Si2–F4", "group": "F", "length_ang": 1.631, "bond_order": 0.6, "charge": -0.6, "hydrogen_bonds_accepted": 0, "angle_from_the_leaving_atom": 176}, {"atoms": "Si2–F8", "group": "F", "length_ang": 1.622, "bond_order": 0.6, "charge": -0.58, "hydrogen_bonds_accepted": 0, "angle_from_the_leaving_atom": 77}]}, "the products' complex"]}, "a_third_path": {"mechanism": "associative: the centre takes a new group, and the bond breaks afterwards", "points": ["the reactants' complex", {"point": "saddle 9", "what": "Between the two ends of its descents, Si2–F7 forms.", "unstable_mode_per_cm": "88i", "that_mode_mostly_changes": ["Si2–F7"], "free_energy_at_25_C_kJ_per_mol": {"ωB97M-V": 61.8, "PBE0-D3(BJ)": 63.2, "r²SCAN-D4": 52.3, "LC-ωPBE-D3(BJ)": 64.1, "CCSD(T)": 71.4, "ωB97M-V in C-PCM": 70.9}, "energy_without_thermal_terms_by_ωB97M-V_kJ_per_mol": -19.3, "centre": "Si2", "centre's_charge": 1.89, "centre's_neighbours": [{"atoms": "Si2–N5", "group": "NH(Si), which leaves", "length_ang": 1.691, "bond_order": 0.84, "charge": -1.19, "hydrogen_bonds_accepted": 0}, {"atoms": "Si2–N1", "group": "NH₃", "length_ang": 1.799, "bond_order": 0.59, "charge": -0.85, "hydrogen_bonds_accepted": 0, "angle_from_the_leaving_atom": 110}, {"atoms": "Si2–N3", "group": "NH₂", "length_ang": 1.681, "bond_order": 0.88, "charge": -1.05, "hydrogen_bonds_accepted": 0, "angle_from_the_leaving_atom": 117}, {"atoms": "Si2–F4", "group": "F", "length_ang": 1.624, "bond_order": 0.61, "charge": -0.59, "hydrogen_bonds_accepted": 0, "angle_from_the_leaving_atom": 108}, {"atoms": "Si2–F7", "group": "F", "length_ang": 2.816, "bond_order": 0.05, "charge": -0.71, "hydrogen_bonds_accepted": 2, "angle_from_the_leaving_atom": 77}]}, "intermediate 2", "saddle 2", "intermediate 1", "saddle 7", "intermediate 6", "saddle 8", "the products' complex"]}, "other_minima": [{"point": "intermediate 7", "what": "an adduct", "molecules": "Si₂H₁₀N₃F₃ + OH⁻ + H₂O", "free_energy_at_25_C_kJ_per_mol": {"ωB97M-V": -14.3, "PBE0-D3(BJ)": -6.6, "r²SCAN-D4": -24.7, "LC-ωPBE-D3(BJ)": -6.5, "CCSD(T)": -12.1, "ωB97M-V in C-PCM": -5.9}, "energy_without_thermal_terms_by_ωB97M-V_kJ_per_mol": -107.8, "centre": "Si2", "centre's_charge": 1.88, "centre's_neighbours": [{"atoms": "Si2–N5", "group": "NH(Si), which leaves", "length_ang": 1.783, "bond_order": 0.66, "charge": -1.19, "hydrogen_bonds_accepted": 0}, {"atoms": "Si2–N1", "group": "NH₃", "length_ang": 1.956, "bond_order": 0.46, "charge": -0.77, "hydrogen_bonds_accepted": 0, "angle_from_the_leaving_atom": 178}, {"atoms": "Si2–N3", "group": "NH₃", "length_ang": 1.968, "bond_order": 0.43, "charge": -0.78, "hydrogen_bonds_accepted": 0, "angle_from_the_leaving_atom": 91}, {"atoms": "Si2–F4", "group": "F", "length_ang": 1.719, "bond_order": 0.48, "charge": -0.63, "hydrogen_bonds_accepted": 1, "angle_from_the_leaving_atom": 93}, {"atoms": "Si2–F7", "group": "F", "length_ang": 1.708, "bond_order": 0.51, "charge": -0.65, "hydrogen_bonds_accepted": 0, "angle_from_the_leaving_atom": 96}, {"atoms": "Si2–F8", "group": "F", "length_ang": 1.711, "bond_order": 0.48, "charge": -0.65, "hydrogen_bonds_accepted": 0, "angle_from_the_leaving_atom": 92}], "imaginary_modes_counted_as_real_per_cm": ["106i"]}], "ways_into_side_wells": [{"from": "intermediate 6", "to": "intermediate 2", "point": "saddle 10", "what": "Between the two ends of its descents, H22 moves from O10 to N3 and H23 moves from N5 to O10.", "unstable_mode_per_cm": "1011i", "that_mode_mostly_changes": ["N5–H23", "O10–H23"], "free_energy_at_25_C_kJ_per_mol": {"ωB97M-V": 49.9, "PBE0-D3(BJ)": 44.6, "r²SCAN-D4": 33.1, "LC-ωPBE-D3(BJ)": 48.9, "CCSD(T)": 56.5, "ωB97M-V in C-PCM": 51.3}, "energy_without_thermal_terms_by_ωB97M-V_kJ_per_mol": -21.3, "centre": "Si2", "centre's_charge": 1.83, "centre's_neighbours": [{"atoms": "Si2–N5", "group": "NH(Si), which leaves", "length_ang": 1.83, "bond_order": 0.57, "charge": -1.08, "hydrogen_bonds_accepted": 1}, {"atoms": "Si2–N1", "group": "NH₂", "length_ang": 1.716, "bond_order": 0.83, "charge": -1.04, "hydrogen_bonds_accepted": 0, "angle_from_the_leaving_atom": 120}, {"atoms": "Si2–N3", "group": "NH₂", "length_ang": 1.756, "bond_order": 0.73, "charge": -1.02, "hydrogen_bonds_accepted": 1, "angle_from_the_leaving_atom": 111}, {"atoms": "Si2–F4", "group": "F", "length_ang": 1.742, "bond_order": 0.44, "charge": -0.66, "hydrogen_bonds_accepted": 0, "angle_from_the_leaving_atom": 87}, {"atoms": "Si2–F7", "group": "F", "length_ang": 1.728, "bond_order": 0.47, "charge": -0.67, "hydrogen_bonds_accepted": 0, "angle_from_the_leaving_atom": 89}], "other_changing_bonds": [{"atoms": "N5–H23", "length_ang": 1.343, "bond_order": 0.38}, {"atoms": "O10–H23", "length_ang": 1.188, "bond_order": 0.45}]}], "net_reaction": {"about": "That bond's reaction with the neutral reagent, between separate molecules in the continuum with no explicit water, each at 1 mol/L but for water, which is pure. Against eight measured equilibria, ωB97M-V's net reactions are 28 kJ/mol (109%) too favourable for the four in which HF replaces a borate's OH, and 6 (47%) off on average for the rest. Against the NBS tables (Wagman et al., J. Phys. Chem. Ref. Data 11, Suppl. 2, 1982), ωB97M-V in SMD hydrates a lone HF 14 kJ/mol (43%) too weakly, and a water 4 kJ/mol (16%) too strongly, which by itself makes the side with HF too high.", "smiles": "F + N[Si](N)(F)N[SiH3] >> N[SiH3] + N[Si](N)(F)F", "free_energy_at_25_C_kJ_per_mol": {"ωB97M-V": -77.1, "PBE0-D3(BJ)": -72.6, "r²SCAN-D4": -81.5, "LC-ωPBE-D3(BJ)": -72.2, "CCSD(T)": -76.4, "ωB97M-V in C-PCM": -78.3}, "energy_without_thermal_terms_by_ωB97M-V_kJ_per_mol": -70.9}, "other_saddles_or_held_points": {"about": "These are the structures' own B3LYP-D4 energies, with no thermal terms, above the reactants' complex. None is on the paths above.", "list": [{"between": ["intermediate 7", "intermediate 3"], "is_a_saddle": true, "energy_kJ_per_mol": -22.4, "changing_bonds_ang": ["N–H 1.30", "O–H 1.22"]}, {"between": ["an adduct", "an adduct"], "is_a_saddle": true, "energy_kJ_per_mol": -18.8, "changing_bonds_ang": ["N–H 1.19", "O–H 1.35"]}, {"between": ["the products' complex", "an adduct"], "is_a_saddle": true, "energy_kJ_per_mol": -9.2, "changing_bonds_ang": ["Si–N 3.04"]}, {"between": ["an adduct", "an adduct"], "is_a_saddle": true, "energy_kJ_per_mol": -7.5, "changing_bonds_ang": ["N–H 1.26", "O–H 1.25"]}, {"between": ["an adduct", "an adduct"], "is_a_saddle": true, "energy_kJ_per_mol": 15.3, "changing_bonds_ang": ["N–H 1.33", "O–H 1.19"]}, {"between": ["intermediate 2", "an adduct"], "is_a_saddle": true, "energy_kJ_per_mol": 18.8, "changing_bonds_ang": ["Si–O 2.45"]}]}, "starts_in_the_search": 9456, "doubts": ["Some of these results are doubtful; see the notes after them."], "series": ["Si–NHSiH₃, with NH₂ or F on the centre, in which what changes is the number of F groups on the centre", "Si(NH₂)₂F–NHSiH₃ with each etchant"], "structures_ang": {"the separate cluster": ["N 1.978 -0.869 -0.623", "Si 0.960 0.347 0.002", "N 0.680 -0.005 1.632", "F 1.819 1.703 -0.305", "N -0.572 0.676 -0.695", "Si -2.114 -0.007 -0.296", "H 1.685 -1.843 -0.571", "H 2.507 -0.700 -1.476", "H 1.382 -0.459 2.212", "H -0.009 0.494 2.191", "H -0.570 1.290 -1.511", "H -3.070 0.368 -1.366", "H -2.635 0.493 1.004", "H -2.042 -1.488 -0.196"], "the reactants' complex": ["N -0.288 -1.940 -1.068", "Si -0.902 -0.342 -1.090", "N 0.178 0.589 -2.038", "F -2.406 -0.325 -1.741", "N -1.168 0.310 0.455", "Si -2.598 1.014 1.132", "F 1.007 0.227 2.389", "F 2.538 1.721 1.578", "O 2.873 0.697 -0.957", "O 1.562 -2.151 1.187", "H 0.246 -2.258 -1.878", "H -0.914 -2.685 -0.763", "H 0.405 0.253 -2.975", "H 0.006 1.595 -2.078", "H -0.372 0.269 1.109", "H -2.230 1.603 2.442", "H -3.151 2.077 0.254", "H -3.682 0.019 1.349", "H 1.803 1.015 1.983", "H 2.781 1.083 -0.061", "H 1.950 0.636 -1.294", "H 1.389 -1.311 1.666", "H 0.972 -2.097 0.400"], "saddle 1": ["N 1.337 -0.262 0.048", "Si -0.299 0.304 -0.027", "N -1.383 -0.702 0.861", "F -0.217 1.625 0.958", "N -0.823 1.082 -1.465", "Si -1.206 2.747 -1.728", "F -0.514 -1.682 -1.514", "F 0.907 -1.867 -3.318", "O 2.293 -0.610 2.650", "O -0.162 -1.913 3.144", "H 2.011 0.397 -0.346", "H 1.481 -1.160 -0.414", "H -1.769 -1.478 0.324", "H -2.147 -0.198 1.315", "H -0.965 0.458 -2.257", "H -0.043 3.642 -1.487", "H -1.632 2.892 -3.142", "H -2.308 3.226 -0.850", "H 0.256 -1.781 -2.488", "H 1.979 -0.483 1.708", "H 3.068 -1.187 2.579", "H -0.603 -1.520 2.348", "H 0.741 -1.531 3.102"], "intermediate 1": ["N -0.901 -1.316 -0.863", "Si 0.436 -1.232 0.313", "N 1.296 -2.662 0.763", "F -0.713 -1.482 1.606", "N 0.782 0.359 0.946", "Si -0.019 1.153 2.238", "F 1.569 -0.968 -1.017", "F -0.701 2.644 -1.830", "O 1.603 1.290 -2.557", "O -2.156 0.986 -0.956", "H -1.644 -1.962 -0.595", "H -0.615 -1.544 -1.815", "H 1.142 -3.101 1.665", "H 2.224 -2.854 0.396", "H 1.469 0.912 0.438", "H 0.148 0.495 3.562", "H -1.486 1.321 2.028", "H 0.560 2.522 2.353", "H -1.356 1.908 -1.422", "H 1.585 0.479 -2.007", "H 0.798 1.781 -2.296", "H -1.642 0.065 -0.915", "H -2.379 1.205 -0.037"], "saddle 2": ["N -0.868 0.090 -1.233", "Si 0.266 0.931 -0.128", "N 1.847 0.263 0.035", "F 0.784 1.936 -1.437", "N -0.338 2.297 0.773", "Si -1.132 2.279 2.296", "F 1.138 -3.423 -1.177", "F -0.297 -0.126 1.188", "O 0.337 -1.720 -2.588", "O 0.101 -2.832 1.280", "H -0.189 -0.952 -1.998", "H -1.651 -0.358 -0.755", "H 2.114 -0.296 0.839", "H 2.646 0.679 -0.432", "H 0.749 -2.621 -1.856", "H -0.302 1.745 3.411", "H -1.466 3.690 2.640", "H -2.409 1.515 2.307", "H -0.037 -1.864 1.244", "H -0.212 3.210 0.340", "H -0.312 -2.092 -3.206", "H -1.256 0.707 -1.948", "H 0.487 -3.058 0.407"], "intermediate 2": ["N 0.454 -0.640 1.635", "Si 0.674 -1.276 -0.216", "N -0.841 -2.104 -0.092", "F 0.933 -1.878 -1.800", "N 0.871 0.347 -0.766", "Si 1.114 0.850 -2.398", "F -1.604 1.178 1.886", "F 2.035 -2.056 0.318", "O 0.164 2.828 1.013", "O -2.770 0.107 -0.208", "H 1.283 -0.125 1.947", "H 0.342 -1.414 2.297", "H -1.219 -2.381 0.812", "H -1.060 -2.808 -0.794", "H 0.771 2.991 1.749", "H 0.024 0.440 -3.323", "H 2.392 0.366 -2.984", "H 1.159 2.337 -2.392", "H -2.381 0.566 0.584", "H 0.737 1.120 -0.108", "H -0.540 2.220 1.387", "H -0.362 0.001 1.764", "H -2.176 -0.670 -0.312"], "saddle 3": ["N -0.923 1.635 -0.294", "Si 0.315 0.157 -0.490", "N 0.826 -1.535 -0.712", "F 0.107 -0.077 1.176", "N 1.770 1.142 -0.352", "Si 2.644 1.517 1.070", "F -1.933 -0.693 -0.544", "F 0.064 0.339 -2.152", "O -1.354 -3.163 -1.154", "O -2.989 -0.870 1.803", "H -0.846 2.085 0.622", "H -1.876 1.271 -0.393", "H 1.416 -1.648 -1.538", "H 1.356 -1.885 0.086", "H -1.876 -2.346 -0.974", "H 1.849 2.305 2.054", "H 3.832 2.331 0.696", "H 3.139 0.320 1.811", "H -3.911 -1.119 1.649", "H 2.199 1.431 -1.229", "H -0.455 -2.741 -1.018", "H -0.772 2.353 -1.006", "H -2.583 -0.807 0.890"], "intermediate 3": ["N 1.916 -0.908 -1.541", "Si 0.842 -0.588 0.139", "N -0.026 -0.399 1.727", "F 2.050 0.613 0.502", "N -0.153 0.658 -0.761", "Si 0.289 2.313 -0.899", "F 1.882 -1.789 0.830", "F -0.169 -1.854 -0.448", "O -2.400 -1.583 1.905", "O -2.851 0.661 0.231", "H 2.575 -1.682 -1.426", "H 1.320 -1.138 -2.340", "H -1.443 -1.189 1.833", "H -0.293 0.572 1.898", "H -0.585 0.286 -1.608", "H -0.754 3.020 -1.699", "H 1.586 2.597 -1.582", "H 0.344 2.968 0.434", "H -2.865 -0.125 0.819", "H -1.907 0.693 -0.071", "H -2.389 -2.373 1.345", "H 2.464 -0.084 -1.802", "H 0.565 -0.669 2.515"], "saddle 4": ["N -0.964 0.833 1.291", "Si -0.539 -1.017 0.753", "N 1.121 -0.845 1.472", "F -2.118 -1.019 0.041", "N 0.110 -0.412 -0.946", "Si -0.862 -0.745 -2.381", "F -0.339 -2.652 0.290", "F -1.246 -1.480 2.249", "O 0.459 2.090 -0.852", "O 2.347 1.602 1.051", "H 0.298 0.803 -0.943", "H -1.972 0.951 1.421", "H 1.126 -1.075 2.467", "H 1.930 0.709 1.257", "H 0.540 2.443 -1.750", "H 0.013 -0.508 -3.562", "H -1.988 0.210 -2.453", "H -1.355 -2.138 -2.464", "H 1.769 1.923 0.314", "H 1.054 -0.789 -1.078", "H -0.655 1.533 0.600", "H -0.516 1.072 2.179", "H 1.789 -1.489 1.044"], "intermediate 4": ["N -0.956 0.819 1.263", "Si -0.559 -1.028 0.785", "N 1.092 -0.850 1.509", "F -2.099 -1.027 0.004", "N 0.152 -0.433 -0.953", "Si -0.827 -0.750 -2.414", "F -0.321 -2.641 0.287", "F -1.312 -1.505 2.241", "O 0.392 2.267 -0.676", "O 2.478 1.474 0.801", "H 0.316 0.626 -0.917", "H -1.964 0.966 1.350", "H 1.063 -0.858 2.530", "H 2.018 0.629 1.082", "H 0.242 2.759 -1.495", "H 0.059 -0.509 -3.582", "H -1.942 0.215 -2.460", "H -1.296 -2.147 -2.461", "H 1.806 1.884 0.191", "H 1.086 -0.841 -1.060", "H -0.594 1.508 0.562", "H -0.542 1.067 2.165", "H 1.708 -1.623 1.249"], "saddle 5": ["N -0.897 0.824 1.082", "Si -0.552 -0.994 0.821", "N 1.120 -0.813 1.514", "F -2.079 -1.101 0.002", "N 0.209 -0.608 -1.018", "Si -0.895 -0.784 -2.418", "F -0.287 -2.647 0.415", "F -1.309 -1.436 2.293", "O 0.203 2.345 -0.592", "O 2.535 1.375 0.575", "H 0.595 0.344 -1.022", "H -1.903 1.001 1.105", "H 1.088 -0.609 2.515", "H 2.065 0.552 0.918", "H -0.020 3.263 -0.383", "H -0.080 -0.554 -3.639", "H -1.941 0.251 -2.350", "H -1.433 -2.156 -2.465", "H 1.800 1.863 0.133", "H 1.021 -1.224 -1.127", "H -0.364 1.653 0.219", "H -0.544 1.128 1.992", "H 1.667 -1.671 1.431"], "intermediate 5": ["N -0.993 0.702 0.973", "Si -0.532 -1.067 0.879", "N 1.115 -0.734 1.594", "F -2.017 -1.388 0.030", "N 0.249 -0.775 -0.993", "Si -0.910 -0.571 -2.339", "F -0.112 -2.728 0.594", "F -1.285 -1.506 2.364", "O 0.197 2.440 -0.685", "O 2.561 1.283 0.418", "H 0.895 0.018 -0.944", "H -2.005 0.826 0.925", "H 1.033 -0.362 2.542", "H 2.055 0.522 0.856", "H -0.041 3.327 -0.379", "H -0.140 -0.097 -3.518", "H -1.924 0.443 -2.005", "H -1.498 -1.886 -2.660", "H 1.850 1.831 0.025", "H 0.847 -1.589 -1.171", "H -0.307 1.793 -0.060", "H -0.710 1.106 1.868", "H 1.672 -1.585 1.687"], "saddle 6": ["N 0.203 -0.790 0.829", "Si 0.015 0.246 -0.612", "N 1.531 -0.052 -1.499", "F 0.523 1.591 0.312", "N -2.263 0.930 0.525", "Si -3.540 -0.214 0.242", "F -0.654 1.357 -1.706", "F -0.976 -0.950 -1.342", "O 3.773 0.765 -0.216", "O 2.859 -1.513 1.293", "H -0.417 -1.597 0.852", "H -1.978 1.055 1.497", "H 2.912 0.543 -0.713", "H 1.758 -1.046 -1.556", "H 1.506 0.293 -2.459", "H -4.804 0.106 0.968", "H -3.851 -0.224 -1.205", "H -3.100 -1.551 0.703", "H 3.328 -0.767 0.867", "H -2.394 1.854 0.111", "H 3.574 1.567 0.290", "H 0.095 -0.295 1.713", "H 1.896 -1.306 1.104"], "the products' complex": ["N 1.130 0.586 -2.141", "Si -0.412 1.094 -1.594", "N 0.361 1.338 0.205", "F -1.045 1.023 -3.175", "N 0.824 -1.423 1.295", "Si 1.251 -2.630 0.137", "F -1.901 -0.630 1.428", "F -0.766 2.714 -1.527", "O -1.621 0.127 -1.013", "O -1.761 1.750 2.358", "H 1.274 0.261 -3.091", "H -0.321 1.706 0.883", "H 1.147 1.993 0.192", "H 0.706 0.440 0.596", "H -0.180 -1.273 1.482", "H 2.623 -2.369 -0.371", "H 0.280 -2.553 -0.980", "H 1.244 -4.030 0.654", "H -1.877 0.806 2.035", "H 1.358 -1.384 2.164", "H 1.919 0.378 -1.538", "H -1.680 -0.145 -0.053", "H -2.552 2.220 2.055"], "saddle 7": ["N 0.569 -2.665 0.807", "Si 0.635 -1.073 0.176", "N 2.028 -0.040 -0.073", "F 0.421 -0.408 1.776", "N -0.902 -0.232 -0.345", "Si -1.910 -0.940 -1.611", "F 0.777 -1.681 -1.443", "F -0.267 3.649 0.459", "O -0.316 2.136 2.621", "O 0.247 1.879 -1.085", "H 0.540 -2.865 1.801", "H 0.710 -3.489 0.233", "H 2.698 -0.327 -0.783", "H 2.520 0.290 0.755", "H -1.463 0.036 0.469", "H -3.261 -0.341 -1.466", "H -2.033 -2.410 -1.485", "H -1.375 -0.585 -2.943", "H 0.028 2.680 -0.408", "H -0.047 1.254 2.299", "H -0.300 2.716 1.817", "H -0.412 0.934 -0.770", "H 1.114 1.480 -0.799"], "intermediate 6": ["N 1.974 -1.346 1.106", "Si 0.498 -1.152 0.262", "N -0.227 -2.032 -1.042", "F 1.262 -0.081 -0.866", "N -0.507 0.319 0.858", "Si 0.371 1.472 1.940", "F -0.347 -2.102 1.421", "F -1.715 1.801 -1.004", "O 0.610 2.372 -2.029", "O -2.569 -0.526 -1.910", "H 2.077 -1.992 1.882", "H 2.859 -1.003 0.749", "H 0.226 -2.000 -1.953", "H -0.586 -2.965 -0.850", "H -1.319 -0.048 1.371", "H 1.597 1.911 1.253", "H -0.544 2.612 2.167", "H 0.656 0.776 3.209", "H -2.304 0.383 -1.615", "H -0.316 2.238 -1.689", "H 1.054 1.567 -1.707", "H -0.934 0.881 0.061", "H -1.814 -1.086 -1.613"], "saddle 8": ["N 1.409 0.228 -1.026", "Si 0.510 1.641 -1.012", "N 0.263 2.454 0.468", "F 1.395 2.678 -1.907", "N -1.213 -0.142 0.484", "Si -2.261 -0.965 -0.619", "F 1.204 -1.508 1.266", "F -0.837 1.595 -1.915", "O 1.634 0.791 2.487", "O 0.475 -3.553 -0.127", "H 1.383 -0.477 -0.282", "H 2.094 0.042 -1.754", "H -0.651 2.392 0.911", "H 0.610 3.413 0.513", "H -0.433 -0.687 0.877", "H -2.956 -2.157 -0.052", "H -1.472 -1.433 -1.783", "H -3.311 -0.016 -1.066", "H -1.677 0.364 1.239", "H 1.221 1.409 1.845", "H 1.502 -0.099 2.068", "H 0.346 -3.211 -1.023", "H 0.764 -2.760 0.408"], "saddle 9": ["N 1.003 -0.573 1.419", "Si 0.731 1.021 0.631", "N -0.832 1.623 0.771", "F 1.634 1.965 1.596", "N 1.432 1.026 -0.908", "Si 1.568 -0.146 -2.190", "F -0.564 -1.119 -0.663", "F -0.599 -0.952 3.325", "O -2.222 -1.765 1.358", "O -2.358 0.379 -1.741", "H 0.693 -1.287 0.739", "H 1.979 -0.754 1.677", "H -1.535 1.350 0.084", "H -1.243 1.804 1.685", "H 1.849 1.928 -1.154", "H 2.689 0.360 -3.032", "H 1.953 -1.481 -1.685", "H 0.388 -0.242 -3.080", "H 0.354 -0.720 2.309", "H -1.684 -1.479 2.137", "H -1.650 -1.544 0.584", "H -1.938 0.831 -2.486", "H -1.648 -0.225 -1.375"], "intermediate 7": ["N -0.557 1.622 -0.831", "Si 0.417 0.550 0.483", "N -0.099 -1.032 -0.569", "F -1.075 0.389 1.321", "N 1.303 -0.465 1.652", "Si 2.934 -0.956 1.578", "F 0.744 2.041 1.249", "F 1.789 0.692 -0.529", "O -2.104 -0.153 -2.309", "O -3.508 -0.079 -0.091", "H -1.164 1.066 -1.488", "H 0.092 2.170 -1.401", "H -0.522 -1.728 0.048", "H 0.732 -1.471 -0.972", "H -0.772 -0.859 -1.346", "H 3.253 -1.771 0.369", "H 3.232 -1.801 2.769", "H 3.930 0.158 1.582", "H -3.052 -0.107 -0.993", "H 0.803 -0.698 2.507", "H -2.442 0.049 -3.193", "H -1.165 2.294 -0.358", "H -2.770 0.089 0.522"], "saddle 10": ["N 2.712 1.408 -1.086", "Si 1.150 0.702 -1.163", "N 0.518 -0.449 -2.329", "F 1.671 -0.614 -0.147", "N -0.098 1.085 0.121", "Si 0.267 0.777 1.820", "F 0.555 2.019 -2.109", "F -2.353 -2.384 0.446", "O -2.490 -2.209 3.034", "O -1.848 -0.427 -0.866", "H 3.501 0.955 -0.639", "H 2.964 2.245 -1.602", "H 0.938 -1.376 -2.338", "H 0.392 -0.118 -3.284", "H -0.472 2.029 -0.012", "H 1.658 1.141 2.178", "H -0.657 1.623 2.618", "H 0.013 -0.641 2.153", "H -2.057 -1.299 -0.287", "H -1.647 -1.824 3.314", "H -2.421 -2.267 2.041", "H -1.189 -0.676 -1.575", "H -1.109 0.300 -0.287"]}, "notes_on_the_results": {"doubts": ["For intermediate 7: a further imaginary mode of 106i cm⁻¹ remained, though it was pushed along that mode and relaxed again."]}, "run_times": ["search by a learned potential (OrbMol-v2) plus a model of solvation, 4 runs (9 to 23 atoms): 114 to 1,301 s each on 16 vCPUs (AMD EPYC, Intel Xeon).", "convergence of saddles, with the descents to their ends, by B3LYP-D4 in C-PCM water, in PySCF, 16 runs (23 atoms): 232 to 1,032 s each on 8 vCPUs (AMD EPYC, Intel Xeon).", "relaxation of the lowest candidates by B3LYP-D4 in C-PCM water, in PySCF, 11 runs (23 atoms): 37 to 419 s each on 8 vCPUs (AMD EPYC, Intel Xeon).", "vibrations by B3LYP-D4 in C-PCM water, in PySCF, 20 runs (14 to 23 atoms): 147 to 790 s each on 16 vCPUs (AMD EPYC, Intel Xeon).", "def2-TZVPD single points in PySCF, in four functionals in SMD water, and in ωB97M-V also in C-PCM and a vacuum, 26 runs (2 to 23 atoms): 11 to 798 s each on 4 vCPUs (AMD EPYC, Intel Xeon).", "relaxation of the lowest candidates by B3LYP-D4 in C-PCM water, in PySCF, 7 runs (2 to 14 atoms): 12 to 169 s each on 4 vCPUs (AMD EPYC, Intel Xeon).", "vibrations by B3LYP-D4 in C-PCM water, in PySCF, 6 runs (2 to 9 atoms): 7 to 103 s each on 4 vCPUs (AMD EPYC).", "search by a learned potential (OrbMol-v2) plus a model of solvation, 3 runs (2 to 9 atoms): 11 to 204 s each on 4 vCPUs (AMD EPYC)."]}